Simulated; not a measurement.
{"material": "amorphous SiO₂/largely crystalline HfO₂ with an oxide layer of 75% Be and 25% In", "family": "dipole layers between amorphous silica and largely crystalline hafnia", "design": {"dopant": "In", "codopant": "Be", "share": 75}, "added_cations_1e14_per_cm2": {"Be": 5.44, "In": 1.81}, "method": "Learned potentials made this structure. NEP89 quenched the two films, and PET-MAD relaxed them, and then, with every mass set to 25 u, melted the middle of the stack at 5000 K, held it at 3200 K for 4.5 ps, cooled it to 1400 K in 9 ps and then to 100 K, and relaxed it. r²SCAN at 500 eV (PAW, Γ point, dipole correction) then relaxed it for up to 12 steps, towards 0.12 eV/Å. Atoms tagged 0 stayed where the potentials put them, and those tagged 2 moved as one body. The undoped stacks' and crystalline oxides' values were calculated beforehand in the DFT code, with the same PAW files. A threshold shift is the vacuum step of a blank, which is the same stack with a layer of HfO₂, less this stack's.", "check_against_measurements": "This method missed its check: for six elements, differences between mean shifts were 0.32 V off, where 0.25 was allowed and predicting no change gives 0.44. That supports a large change's direction, and not its size. The other quantities are unchecked. No measured shift was compared for Be. No measured shift was compared for In.", "limits": "There is no silicon channel, gate metal or fixed charge, and the layer was put at the interface by hand. The potentials have no explicit long-range electrostatics. PET-MAD's energies favour large dipoles more than r²SCAN's do, so it probably exaggerates differences between layers. The slab's free faces can set its gap. The melt's height is fixed by an assumed volume for each oxide, which the added thickness mostly repeats.", "note": "This is one small glass. Its step scatters from glass to glass by 0.6 to 1.2 V, depending on the layer, so only the mean of many is a prediction. A state's shares are as the DFT code divides it among the atoms, and another division would give other shares.", "zero_of_the_shifts": "The blank only adds HfO₂ to HfO₂, which should shift nothing, yet its vacuum step lies 0.26 ± 0.05 V from that of the stack with no layer, for an unknown cause. So the zero of these shifts is unsure by about that much, and those from the blank were mostly more negative than the measured ones.", "threshold_shift_of_all_cells_V": {"mean": 0.143, "standard_error": 0.076, "cells": 128, "mean_from_the_stack_with_no_layer": 0.407}, "r2SCAN": {"vacuum_step_hafnia_less_silica_eV": -0.278, "slab_gap_eV": 2.782, "highest_filled_state_shares": {"O": 0.94, "Si": 0.0, "Hf": 0.05, "Be": 0.0, "In": 0.0}, "lowest_empty_state_shares": {"O": 0.51, "Si": 0.07, "Hf": 0.01, "Be": 0.03, "In": 0.38}, "threshold_shift_V": -1.666, "largest_force_left_eV_per_angstrom": 0.172, "dopants": {"Be": {"effective_coordination_number": 3.24, "oxygen_bond_angstrom": 1.577, "share_of_its_oxygens_on_Si": 0.5, "share_of_its_oxygens_on_Hf": 0.56}, "In": {"effective_coordination_number": 5.29, "oxygen_bond_angstrom": 2.165, "share_of_its_oxygens_on_Si": 0.64, "share_of_its_oxygens_on_Hf": 0.45}}, "Si_O_Si_bridges": 40, "oxygens_on_one_Si": 16, "O_O_bonds": 0}, "structure_from_the_learned_potentials": {"cell_angstrom": [10.5, 10.5, 28.0], "elements": "O O O O O Si Si O Si Si Si Si O O O O O O Si O O O Si O Si Si O Si Si O O O O O O Si O O O O Si O O O O Si Si Si O O O Si Si Si O O O O O O O Si O O O Si O O Si Si O O Hf Hf O Hf Hf O Hf O O O O O Hf O O O O Hf O O Hf Hf Hf Hf Hf O Hf O O Hf Hf O O O O O O O O Hf O O Hf O Hf O O O O O Hf O O Hf O O O O O Hf O O O O Hf O Hf O O O Hf O O O Be O Be Be O O O Be Be In O O Be In O", "tags": "11100010101011010011110001001100010111001110101101010011110111000111000021212112221112111112212111112221211122222222222121111112212221112112122211111111111111111", "positions_angstrom": [[6.888, 0.646, 8.985], [0.943, 7.979, 9.344], [7.986, 0.253, 12.976], [3.056, 2.138, 5.297], [9.836, 2.84, 7.589], [6.588, 8.017, 8.546], [7.665, 0.616, 14.523], [6.633, 6.939, 7.342], [2.54, 8.258, 9.192], [5.746, 5.693, 6.854], [4.343, 4.153, 13.168], [9.728, 3.36, 6.035], [8.8, 10.376, 10.543], [4.096, 2.628, 13.708], [7.892, 8.933, 8.392], [0.804, 3.73, 11.246], [4.562, 0.267, 6.464], [6.863, 2.815, 7.529], [6.046, 7.457, 11.612], [1.802, 6.107, 10.974], [4.924, 5.331, 14.14], [6.536, 7.512, 10.079], [1.737, 2.535, 6.13], [1.404, 1.349, 7.206], [3.181, 6.99, 6.71], [0.428, 6.532, 9.895], [0.522, 5.616, 8.538], [4.098, 9.515, 7.33], [8.613, 0.97, 11.712], [7.336, 1.015, 17.252], [2.936, 9.624, 8.482], [5.341, 8.984, 8.22], [10.031, 4.957, 6.16], [10.028, 1.64, 12.065], [1.696, 6.51, 6.308], [0.837, 2.106, 11.23], [4.036, 0.063, 13.109], [10.372, 6.154, 17.314], [3.284, 7.019, 8.344], [5.412, 4.876, 8.215], [7.993, 3.698, 15.345], [0.658, 1.65, 9.69], [4.645, 6.606, 11.572], [1.871, 3.975, 6.899], [2.553, 4.812, 14.986], [6.883, 3.196, 5.935], [3.111, 7.114, 11.681], [1.433, 4.894, 12.158], [3.531, 8.483, 6.208], [2.992, 4.491, 12.361], [0.426, 2.668, 5.174], [5.157, 9.53, 13.696], [5.512, 3.273, 8.33], [0.095, 1.511, 8.162], [9.749, 6.464, 10.956], [7.06, 6.546, 12.526], [3.07, 8.388, 10.71], [9.421, 7.667, 14.853], [6.562, 4.777, 5.805], [2.184, 1.592, 11.995], [2.203, 1.284, 14.717], [8.26, 10.345, 8.996], [9.449, 0.382, 8.064], [4.343, 6.039, 6.129], [8.344, 2.953, 5.327], [3.051, 1.316, 13.365], [5.641, 2.851, 9.899], [2.602, 7.195, 13.146], [0.892, 5.282, 7.0], [4.426, 1.811, 6.088], [4.299, 2.592, 7.511], [5.72, 2.302, 5.239], [7.429, 1.758, 22.396], [0.489, 2.784, 18.657], [2.176, 0.614, 22.815], [9.16, 0.057, 17.533], [3.928, 1.765, 22.395], [2.212, 6.859, 18.748], [0.654, 5.101, 15.808], [2.173, 5.868, 22.823], [0.426, 3.018, 20.816], [9.176, 8.308, 22.764], [3.833, 9.351, 17.232], [9.164, 4.158, 18.932], [3.807, 2.841, 18.764], [5.681, 0.614, 22.818], [7.621, 6.097, 17.564], [0.381, 1.093, 17.221], [7.63, 4.871, 14.243], [7.434, 2.692, 18.646], [5.574, 1.642, 18.919], [0.423, 5.543, 21.008], [3.924, 7.018, 22.393], [2.107, 0.064, 17.549], [9.176, 9.676, 21.286], [5.747, 5.344, 17.544], [7.49, 7.804, 18.752], [5.774, 4.146, 19.17], [0.447, 7.724, 18.738], [0.319, 8.969, 17.0], [9.174, 5.866, 22.826], [0.425, 1.761, 22.396], [5.677, 9.679, 21.29], [3.777, 1.333, 17.075], [5.676, 5.87, 22.822], [4.29, 3.896, 17.104], [1.271, 3.577, 16.928], [2.175, 4.024, 19.266], [7.428, 0.293, 20.998], [5.675, 3.056, 22.77], [9.177, 3.053, 22.778], [2.175, 9.682, 21.286], [2.173, 8.309, 22.759], [0.425, 8.269, 20.806], [7.426, 7.015, 22.395], [0.425, 0.296, 21.0], [9.176, 4.425, 21.303], [7.435, 3.016, 20.817], [5.672, 8.31, 22.765], [7.791, 8.789, 16.989], [3.927, 8.27, 20.806], [2.045, 9.379, 19.135], [3.414, 6.736, 15.029], [1.519, 7.088, 15.564], [2.159, 1.535, 18.949], [5.499, 0.182, 17.558], [7.686, 2.22, 14.675], [7.431, 8.265, 20.808], [3.925, 5.542, 21.01], [9.17, 9.379, 19.147], [3.929, 0.296, 21.002], [5.676, 4.43, 21.3], [2.178, 3.055, 22.77], [8.776, 10.276, 15.346], [9.148, 1.65, 18.898], [7.116, 3.718, 16.747], [0.424, 7.017, 22.392], [5.774, 9.405, 19.055], [3.877, 7.866, 18.635], [9.175, 0.609, 22.816], [9.19, 6.832, 19.312], [7.428, 5.542, 21.009], [2.173, 4.428, 21.299], [3.928, 3.018, 20.813], [9.544, 3.954, 15.569], [7.493, 2.112, 11.213], [9.076, 5.643, 18.217], [4.333, 6.665, 16.838], [6.665, 1.667, 9.953], [6.354, 3.214, 11.286], [5.883, 8.907, 12.337], [5.627, 6.835, 18.978], [4.607, 8.326, 14.56], [8.511, 8.714, 15.627], [0.259, 7.905, 15.811], [9.118, 6.406, 13.116], [6.159, 10.428, 14.709], [5.762, 4.088, 12.324], [6.414, 5.306, 13.396], [2.977, 2.928, 15.796], [0.421, 5.304, 13.358]]}, "structure_after_r2SCAN": {"cell_angstrom": [10.5, 10.5, 28.0], "elements": "O O O O O Si Si O Si Si Si Si O O O O O O Si O O O Si O Si Si O Si Si O O O O O O Si O O O O Si O O O O Si Si Si O O O Si Si Si O O O O O O O Si O O O Si O O Si Si O O Hf Hf O Hf Hf O Hf O O O O O Hf O O O O Hf O O Hf Hf Hf Hf Hf O Hf O O Hf Hf O O O O O O O O Hf O O Hf O Hf O O O O O Hf O O Hf O O O O O Hf O O O O Hf O Hf O O O Hf O O O Be O Be Be O O O Be Be In O O Be In O", "tags": "11100010101011010011110001001100010111001110101101010011110111000111000021212112221112111112212111112221211122222222222121111112212221112112122211111111111111111", "positions_angstrom": [[6.887, 0.662, 8.927], [0.966, 7.958, 9.405], [8.052, -0.077, 12.9], [3.056, 2.138, 5.297], [9.836, 2.84, 7.589], [6.588, 8.017, 8.546], [7.79, 0.261, 14.465], [6.633, 6.939, 7.342], [2.558, 8.251, 9.217], [5.746, 5.693, 6.854], [4.154, 3.995, 13.379], [9.728, 3.36, 6.035], [8.797, 10.325, 10.489], [4.052, 2.332, 13.63], [7.892, 8.933, 8.392], [0.85, 3.576, 11.165], [4.562, 0.267, 6.464], [6.863, 2.815, 7.529], [6.12, 7.19, 11.549], [1.845, 5.98, 10.9], [5.033, 5.234, 14.119], [6.612, 7.412, 10.032], [1.737, 2.535, 6.13], [1.404, 1.349, 7.206], [3.181, 6.99, 6.71], [0.467, 6.487, 9.916], [0.522, 5.616, 8.538], [4.098, 9.515, 7.33], [8.568, 0.836, 11.714], [7.544, 0.577, 17.072], [2.936, 9.624, 8.482], [5.341, 8.984, 8.22], [10.031, 4.957, 6.16], [9.963, 1.576, 12.035], [1.696, 6.51, 6.308], [0.814, 1.961, 11.22], [4.166, -0.156, 12.918], [10.51, 5.679, 17.086], [3.284, 7.019, 8.344], [5.412, 4.876, 8.215], [8.132, 3.34, 15.186], [0.656, 1.536, 9.674], [4.706, 6.39, 11.399], [1.871, 3.975, 6.899], [2.888, 4.343, 14.681], [6.883, 3.196, 5.935], [3.197, 6.922, 11.6], [1.533, 4.719, 12.06], [3.531, 8.483, 6.208], [3.082, 4.302, 12.179], [0.426, 2.668, 5.174], [5.227, 9.318, 13.612], [5.512, 3.273, 8.33], [0.095, 1.511, 8.162], [9.794, 6.341, 10.968], [7.105, 6.206, 12.404], [3.134, 8.27, 10.72], [9.524, 7.267, 14.765], [6.562, 4.777, 5.805], [2.132, 1.336, 11.948], [2.289, 0.795, 14.618], [8.25, 10.35, 8.965], [9.449, 0.382, 8.064], [4.343, 6.039, 6.129], [8.344, 2.953, 5.327], [3.084, 1.006, 13.25], [5.642, 2.82, 9.887], [2.734, 6.926, 13.081], [0.892, 5.282, 7.0], [4.426, 1.811, 6.088], [4.299, 2.592, 7.511], [5.72, 2.302, 5.239], [7.621, 1.192, 22.239], [0.699, 2.276, 18.503], [2.368, 0.048, 22.658], [9.358, -0.417, 17.401], [4.12, 1.199, 22.239], [2.376, 6.313, 18.602], [0.849, 4.653, 15.603], [2.365, 5.302, 22.666], [0.618, 2.452, 20.66], [9.368, 7.742, 22.608], [4.011, 8.816, 17.116], [9.361, 3.642, 18.727], [4.036, 2.284, 18.617], [5.873, 0.048, 22.662], [7.787, 5.625, 17.386], [0.586, 0.611, 17.082], [7.707, 4.522, 14.113], [7.628, 2.183, 18.485], [5.783, 1.082, 18.748], [0.616, 4.977, 20.852], [4.116, 6.452, 22.236], [2.306, -0.458, 17.402], [9.369, 9.11, 21.13], [5.915, 4.845, 17.409], [7.659, 7.294, 18.595], [5.969, 3.598, 19.008], [0.621, 7.201, 18.592], [0.452, 8.48, 16.86], [9.366, 5.3, 22.669], [0.617, 1.195, 22.239], [5.87, 9.113, 21.134], [3.993, 0.792, 16.906], [5.868, 5.304, 22.666], [4.462, 3.392, 16.965], [1.432, 3.131, 16.72], [2.372, 3.464, 19.092], [7.621, -0.273, 20.841], [5.868, 2.49, 22.614], [9.369, 2.487, 22.622], [2.367, 9.116, 21.13], [2.365, 7.743, 22.602], [0.617, 7.703, 20.649], [7.619, 6.449, 22.238], [0.617, -0.27, 20.844], [9.368, 3.859, 21.147], [7.628, 2.45, 20.66], [5.864, 7.744, 22.608], [7.83, 8.373, 16.833], [4.119, 7.704, 20.65], [2.211, 8.832, 18.975], [3.6, 6.54, 14.971], [1.67, 6.62, 15.459], [2.378, 0.998, 18.784], [5.734, -0.377, 17.38], [7.866, 1.864, 14.524], [7.623, 7.699, 20.652], [4.117, 4.976, 20.853], [9.335, 8.848, 18.976], [4.122, -0.27, 20.846], [5.868, 3.864, 21.144], [2.37, 2.489, 22.614], [8.907, 9.86, 15.211], [9.342, 1.13, 18.765], [7.284, 3.275, 16.594], [0.616, 6.451, 22.236], [5.976, 8.863, 18.9], [4.043, 7.332, 18.521], [9.367, 0.043, 22.66], [9.372, 6.297, 19.142], [7.62, 4.976, 20.852], [2.365, 3.862, 21.143], [4.12, 2.452, 20.657], [9.694, 3.602, 15.345], [7.369, 1.926, 11.293], [9.249, 5.14, 18.033], [4.496, 6.183, 16.734], [6.635, 1.621, 9.948], [6.206, 3.024, 11.38], [5.976, 8.602, 12.339], [5.808, 6.294, 18.861], [4.596, 8.198, 14.532], [8.611, 8.31, 15.499], [0.354, 7.39, 15.717], [9.154, 6.051, 13.068], [6.248, 10.148, 14.66], [5.637, 3.826, 12.454], [6.427, 4.978, 13.307], [3.13, 2.403, 15.719], [0.545, 5.053, 13.3]]}, "run_times": ["melt and quench of 2 cells with the learned potential PET-MAD, 64 runs (161 atoms): 4,097 to 6,039 s each on 4 vCPUs (AMD EPYC).", "r²SCAN relaxation, 128 runs (161 atoms): 120 to 942 s each on 16 vCPUs (AMD EPYC, Intel Xeon).", "HSE06 single point, 4 runs (161 atoms): 430 to 622 s each on 16 vCPUs (AMD EPYC)."]}